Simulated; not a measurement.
{"formula": "GeSi15", "space_group": "P1", "property": "refractive index and optical absorption", "method": {"name": "r²SCAN by independent particles, moved to HSE06's gap, without excitons, local fields, phonons or spin–orbit coupling", "program": "dft", "known_error": "In our tests on 54 crystals with direct gaps over 1.2 eV, it missed the refractive index measured below the gap by 3% on average, while Abbe numbers were about a quarter too high, and absorption near the edge was often only half the measured."}, "notes": ["The onsets share the error of HSE06's gap. In our tests on 150 semiconductors to which it gave 1 to 4 eV, HSE06 missed the measured gap by 0.3 eV on average, and was up to about 1 eV too narrow in ionic ones.", "Coordinates of k are in the reciprocal axes of the conventional cell."], "caution": "Some of these results are doubtful; see the notes after them.", "structure": {"cell": {"a": 7.718, "b": 8.628, "c": 11.573, "alpha": 107.35, "beta": 90, "gamma": 116.57}, "sites": [["Ge", "1a", 0, 0, 0], ["Ge", "1a", 0.1883, 0.8741, 0.2509], ["Si", "1a", 0.0295, 0.5575, 0.1235], ["Si", "1a", 0.0632, 0.6244, 0.7505], ["Si", "1a", 0.0952, 0.1892, 0.8727], ["Si", "1a", 0.125, 0.2498, 0.5003], ["Si", "1a", 0.1564, 0.8118, 0.6255], ["Si", "1a", 0.2192, 0.4371, 0.3753], ["Si", "1a", 0.2507, 0.4994, 0.9998], ["Si", "1a", 0.2864, 0.0656, 0.1255], ["Si", "1a", 0.3133, 0.1243, 0.7494], ["Si", "1a", 0.3443, 0.6876, 0.8758], ["Si", "1a", 0.3757, 0.749, 0.5016], ["Si", "1a", 0.4065, 0.3117, 0.6246], ["Si", "1a", 0.4391, 0.3762, 0.2508], ["Si", "1a", 0.4725, 0.9376, 0.3781], ["Si", "1a", 0.5012, 0.0001, 0.0001], ["Si", "1a", 0.5316, 0.5623, 0.1253], ["Si", "1a", 0.5619, 0.6235, 0.7506], ["Si", "1a", 0.5939, 0.1865, 0.8748], ["Si", "1a", 0.6264, 0.2507, 0.5004], ["Si", "1a", 0.6566, 0.8118, 0.6265], ["Si", "1a", 0.6871, 0.8742, 0.251], ["Si", "1a", 0.7196, 0.4383, 0.3757], ["Si", "1a", 0.7492, 0.4979, 1], ["Si", "1a", 0.7789, 0.0629, 0.1275], ["Si", "1a", 0.8126, 0.1252, 0.7495], ["Si", "1a", 0.8421, 0.6828, 0.874], ["Si", "1a", 0.8749, 0.7499, 0.5014], ["Si", "1a", 0.9071, 0.313, 0.6251], ["Si", "1a", 0.9375, 0.3747, 0.251], ["Si", "1a", 0.9664, 0.9376, 0.377]], "relaxed_in": "r²SCAN", "starting_structure": "a calculated one from the Open Quantum Materials Database"}, "values": {"refractive_index_at_long_wavelengths": 3.35, "electronic_permittivity": 11.2, "refractive_index_at_589_nm": 3.77, "birefringence_at_long_wavelengths": 0.001, "birefringence_at_589_nm": 0.003, "abbe_number": null, "onset_of_direct_absorption_at_1_per_μm_eV": 2.97, "onset_above_band_gap_eV": 1.85, "onset_of_direct_absorption_at_10_per_μm_eV": 3.19, "direct_absorption_at_589_nm_per_μm": 0.073, "efficiency_of_an_ideal_solar_cell_0.5_μm_thick_by_direct_absorption_percent": 3.3}, "ground_state": {"method": "r²SCAN", "program": "dft", "energy_above_hull_meV_per_atom": 2, "magnetic_order": "none"}, "notes_on_the_results": {"notes": ["Every transition is moved up by 0.36 eV, which makes the least direct gap 1.23 eV, as in HSE06. The band gap in HSE06 is 1.12 eV, and without phonons nothing is absorbed between the two.", "The transition across r²SCAN's least direct gap, at a point near k = (0.03, 0.01, −0.11), is forbidden or nearly so: its Kane energy 2|p|²/m is under 0.01 eV. The first transition at that point whose mean Kane energy is 1 eV or more lies 1.87 eV higher.", "Direct absorption that is under 1 per μm, but can still matter in a thick piece, begins at the least direct gap of 1.23 eV.", "The polarisations' onsets lie close together: their spread, from where one reaches 1 per μm to where all do, is 0.08 eV.", "Up to 8 eV, the mean ε₂, smoothed, has a peak of 50 at 4.5 eV.", "Light of 589 nm lies above the direct gap, so the index there is the real part of a complex one, which we haven't tested and which can change fast with the wavelength. The mean index rises by 0.4063 from 656 to 486 nm, for an Abbe number of 6.8, which doesn't count, since the crystal absorbs at or near those wavelengths.", "Sunlight (AM1.5G) offers 43.8 mA/cm² above the band gap of 1.12 eV, of which a film 500 nm thick on a mirror, with no reflection at its front, absorbs 4.6 by direct transitions. With only the radiative loss of a perfect absorber with that gap, a film's efficiency would be 3.3%.", "The remaining notes are on the crystal's structure and ground state.", "At its size, the gap in r²SCAN is typically 20 to 40% too narrow, by our tests, and can be under half the real one."]}, "run_times": {"this_property": ["HSE06 single point with band energies (32 atoms, 18 k-points, bands at 6 k-points): 55 s on 32 vCPUs (AMD EPYC).", "r²SCAN single point with independent-particle optics, 2 runs (32 atoms, 60 k-points): 40 s (1 k-point for the optics, 45 empty bands) and 25 min (124 empty bands) on 16 vCPUs (AMD EPYC).", "Together these used 7.2 vCPU-hours."]}}